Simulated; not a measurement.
{"material": "amorphous Hf₁O₁.₂₂N₀.₅₂ on 4H-SiC", "family": "amorphous insulators on GaN and silicon carbide", "design": {"channel": "4H-SiC", "host": "Hf", "guest": "Hf", "share": 0.2, "nitrogen": 0.3}, "what": "band alignment of amorphous Hf₁O₁.₂₂N₀.₅₂ on 4H-SiC(0001)", "method": "The line-up is the mean of 10 stacks in r²SCAN, and the insulator's edges are the median of 6 vibrating cells in dielectric-dependent PBE0. All were quenched with the learned potential PET-MAD. The channel's edges are HSE06's, with spin–orbit coupling. The code is our DFT code, but for the channel's lattice and spin–orbit shift and the permittivity, which are VASP's. The interfaces are abrupt, with no interlayer. A stack has a gap if r²SCAN gives it over 0.3 eV at its one k-point. The others are averaged in, and the barriers are unsound if they are the majority. The optical permittivity is from r²SCAN in VASP.", "check_against_measurements": {"summary": "Barriers for holes were compared with 18 photoemission values from three groups, mostly of simple oxides on GaN. A change of insulator within one group's values was 0.63 eV off, against 1.03 eV for predicting no change, but among the metal oxides alone it was hardly better than predicting no change. Barriers for electrons failed the same check (1.6 eV off, no better than no change), and oxynitrides, the interface's own dipole and the other properties are unchecked.", "properties": {"barrier for holes": {"bar": "missed, with an error in a change of 0.63 eV, where 0.5 was allowed and predicting no change gives 1.03", "least_change_taken_as_resolved": "0.65 eV"}}, "failed": {"barrier for electrons": "an error in a change of 1.63 eV, against a bar of 0.50 and 1.60 for predicting no change"}}, "known_limit": "Against 12 measured cases on GaN and SiC, ten of this method's conduction edges were within about 0.8 eV, as often high as low. MgO's was about 3 eV too low, and that of an oxide of Al and Ti 1.5 eV too high. So a change in the barrier for electrons between insulators was no better than predicting none.", "caveats": ["By our own rule, a cell is partly crystallised if its cations' strongest Bragg peak is over half a perfect crystal's. Glassy ones have 0.15 to 0.4 of it, and some lie between.", "The hybrid's gaps of these glasses can miss those of real films by about 2 eV either way. Silica's is 9.9 eV against a measured 8.9 (Afanas'ev and Stesmans, 2000), and MgO's barriers on GaN are 2.3 eV for holes and 0.1 for electrons, against a measured 1.2 and 2.8 (Supardan and colleagues, 2019)."], "against_photoemission": "This very pair wasn't compared. In the check's HfO₂ on 4H-SiC, the insulator's conduction edge over the channel's valence edge is 0.23 eV above one group's measured value, and the barrier for holes is 0.57 eV above one group's measured value. Nitrogen moves the valence edge, and this design may miss by another amount.", "percent_of_stacks_with_a_gap": 100.0, "channel_gap_ev": 3.137, "values": {"electron_barrier_ev": 0.113, "hole_barrier_ev": 1.06, "insulator_gap_ev": 4.31, "density_g_cm3": 9.632, "optical_permittivity": 5.165}, "standard_errors_of_sampling": {"electron_barrier_ev": 0.098, "hole_barrier_ev": 0.111, "insulator_gap_ev": 0.069, "density_g_cm3": 0.112, "optical_permittivity": 0.087}, "partly_crystallised_but_counted_with_the_rest": {"stacks": "3 of 10", "cells_of_the_glass": "0 of 6"}, "definitions": "The barrier for holes is the channel's valence edge less the insulator's, and that for electrons is the insulator's conduction edge less the channel's. By our own rule, the glass's valence edge passes over one filled level for every 20 anions, which in oxides usually puts it 0.2 to 0.7 eV under the highest, and with nitrogen can put it further. Its conduction edge passes over up to as many empty levels that are spread over fewer than ten atoms.", "run_times": ["r²SCAN and HSE06 on the channel's crystal in our DFT code (8 atoms): 8 s on 16 vCPUs (Intel Xeon).", "melt, quench and vibrations of the glass with PET-MAD, 6 runs (104 atoms): 945 to 2,884 s each on 4 vCPUs (AMD EPYC, Intel Xeon).", "r²SCAN relaxation of the glass in our DFT code, 6 runs (104 atoms): 218 to 362 s each on 16 vCPUs (AMD EPYC, Intel Xeon).", "levels of the glass in our DFT code, once with HSE06 and twice with dielectric-dependent PBE0, 6 runs (104 atoms): 527 to 971 s each on 16 vCPUs (AMD EPYC, Intel Xeon).", "melt and quench of the insulator on the channel with PET-MAD, 10 runs (277 atoms): 657 to 1,620 s each on 16 vCPUs (AMD EPYC, Intel Xeon).", "r²SCAN relaxation of the stack in our DFT code, 10 runs (373 atoms): 252 to 827 s each on 16 vCPUs (AMD EPYC, Intel Xeon)."]}